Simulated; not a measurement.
{"formula": "TiNi5Ga2", "space_group": "I4/mmm", "property": "electric field gradients and quadrupole couplings", "method": {"name": "r²SCAN", "program": "our DFT code", "known_error": "In our tests on 74 crystals, 83 quadrupole couplings of various elements lay typically 10% from the measured ones, and within 25% four times in five, though small ones can be far off."}, "notes": ["The gradients are for atoms at rest. Vzz is the tensor's principal value of largest size. A coupling is the size of eQVzz/h, for the isotope's tabulated quadrupole moment Q (Stone, IAEA, INDC(NDS)-0833, 2021). A site's number counts its element's sites in the structure's order."], "caution": "Some of these results are doubtful; see the notes after them.", "structure": {"cell": {"a": 3.688, "c": 13.723}, "sites": [["Ti", "2a", 0, 0, 0], ["Ni", "2b", 0, 0, 0.5], ["Ni", "8g", 0, 0.5, 0.1263], ["Ga", "4e", 0, 0, 0.2528]], "relaxed_in": "r²SCAN", "starting_structure": "a calculated one from the Alexandria database"}, "values": {"sites": {"Ti": {"Vzz_1e21_V_per_m2": 0.15, "asymmetry": 0.0, "isotope": "49Ti", "quadrupole_coupling_size_MHz": 0.889, "highest_NQR_line_MHz": 0.19}, "Ni1": {"Vzz_1e21_V_per_m2": -3.78, "asymmetry": 0.0, "isotope": "61Ni", "quadrupole_coupling_size_MHz": 14.8, "highest_NQR_line_MHz": 7.4}, "Ni2": {"Vzz_1e21_V_per_m2": -1.41, "asymmetry": 0.31, "isotope": "61Ni", "quadrupole_coupling_size_MHz": 5.51, "highest_NQR_line_MHz": 2.8}, "Ga": {"Vzz_1e21_V_per_m2": -3.99, "asymmetry": 0.0, "Vzz_axis": "along c", "isotope": "69Ga", "quadrupole_coupling_size_MHz": 16.5, "highest_NQR_line_MHz": 8.24}}}, "ground_state": {"method": "r²SCAN", "program": "our DFT code", "energy_above_hull_meV_per_atom": 35, "magnetic_order": "none"}, "notes_on_the_results": {"notes": ["By Löwdin's projections, Ga's p orbital along the axis of Vzz holds 1.02 electrons, and the two across it 0.79 each on average. These counts move charge from anions to cations, so they compare only between sites with like neighbours, and to about 0.03 electron. In our tests such counts followed large changes of a gradient, but not always those of about 10%.", "The gradient at Ni1 and Ni2 is less sure than the known error says. In our repeats of gradients over 0.3 × 10²¹ V/m² that passed our other checks, our DFT code's and VASP's sizes differed by over a quarter at 17 of 48 sites of Ni and 12 of 44 of Ir, against 4% of all others.", "At Ti, Ni1 and Ni2, a coarser mesh of k-points may change the gradient by up to a quarter, or by 0.04 × 10²¹ V/m² where it is small."]}, "run_times": {"this_property": ["Our DFT code, r²SCAN single point with electric field gradients (8 atoms, 4,096 k-points): 21 s on 16 vCPUs (AMD EPYC).", "Our DFT code, r²SCAN single point with electric field gradients (8 atoms, 1,944 k-points): 50 s on 4 vCPUs (AMD EPYC).", "Our DFT code, r²SCAN single point (8 atoms, 1,125 k-points): 28 s on 4 vCPUs (AMD EPYC).", "Together these used 11 vCPU-minutes."]}}